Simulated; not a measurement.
{"formula": "Mg2SnSiAs4", "space_group": "I-4", "property": "dielectric response", "method": {"name": "r²SCAN perturbation theory for the field, and r²SCAN+rVV10 finite displacements for the vibrations, at 0 K", "program": "dft", "known_error": "In our tests against measurements, in r²SCAN, electronic permittivities of main-group and closed-shell compounds were typically 4% too high (65 crystals), and static ones under 20 were 4% off (85, mostly measured at room temperature)."}, "notes": ["The indices and the reflectance, at normal incidence, hold well below the gap and above the vibrations, and the polarisability is by Clausius and Mossotti's relation. A single permittivity is a mean over directions, and the single index and the reflectance follow from the mean electronic permittivity. The principal indices are listed lowest first, and the birefringence is their spread.", "Tensors have x along a and y in the plane of a and b, and a Born tensor is that of the atom at its site's listed position, with a row for each direction of the field. An element's sites are numbered in the structure's order.", "The listed frequencies are harmonic, at Γ and transverse, with each degenerate set given once. Stability away from Γ wasn't calculated.", "The static permittivity is for a cell that keeps its shape, so it leaves out any part from a piezoelectric strain.", "The values leave out spin–orbit coupling.", "The remaining notes are on the crystal's structure and ground state.", "The gap in r²SCAN+rVV10 is typically 20 to 30% too narrow, by our tests."], "values": {"static_permittivity": 11.5, "electronic_permittivity": 9.18, "ionic_permittivity": 2.31, "refractive_index": 3.03, "principal_refractive_indices": [2.995, 2.995, 3.101], "birefringence": 0.107, "reflectance_below_the_gap": 0.254, "electronic_polarisability_Å3_per_formula_unit": 35.3, "static_permittivity_tensor": [[11.3, 0, 0], [0, 11.3, 0], [0, 0, 11.9]], "electronic_permittivity_tensor": [[8.97, 0, 0], [0, 8.97, 0], [0, 0, 9.62]], "born_charges_e": [{"site": "Mg1", "mean": 1.9, "tensor": [[2.01, -0.26, 0], [0.26, 2.01, 0], [0, 0, 1.68]]}, {"site": "Mg2", "mean": 1.93, "tensor": [[2.14, 0.36, 0], [-0.36, 2.14, 0], [0, 0, 1.5]]}, {"site": "Sn", "mean": 2.43, "tensor": [[2.31, 0.43, 0], [-0.43, 2.31, 0], [0, 0, 2.67]]}, {"site": "Si", "mean": 2.14, "tensor": [[2.07, -0.88, 0], [0.88, 2.07, 0], [0, 0, 2.27]]}, {"site": "As", "mean": -2.1, "tensor": [[-2.19, 0.25, -0.05], [0.08, -2.08, 0.25], [0.11, 0.34, -2.03]]}], "infrared_active_frequencies_cm-1": [73, 94, 112, 127, 219, 224, 268, 276, 289, 303, 374, 384], "permittivity_that_each_adds": [0.06, 0.14, 0.06, 0.01, 0.15, 0.15, 0.16, 0.41, 0.52, 0.13, 0.17, 0.36], "other_optical_frequencies_cm-1": [169, 184, 213], "highest_polar_longitudinal_frequency_cm-1": 397}, "structure": {"cell": {"a": 5.98, "c": 11.289}, "sites": [["Mg", "2a", 0, 0, 0], ["Mg", "2c", 0, 0.5, 0.25], ["Sn", "2b", 0, 0, 0.5], ["Si", "2d", 0, 0.5, 0.75], ["As", "8g", 0.2298, 0.268, 0.8665]], "relaxed_in": "r²SCAN+rVV10", "starting_structure": "a calculated one from the Open Quantum Materials Database"}, "ground_state": {"method": "r²SCAN+rVV10", "program": "dft", "energy_above_hull_meV_per_atom": 3, "magnetic_order": "none"}, "notes_on_the_results": {"notes": ["Of the 2.31 that the ions add to the mean permittivity, 0.52 comes from the vibration at 289 cm⁻¹ (kinetic energy 76% Mg and 23% As), 0.41 from that at 276 cm⁻¹ (82% Mg and 16% As) and 0.36 from that at 384 cm⁻¹ (81% Si and 19% As). The lowest vibration that adds 0.1 or more is at 94 cm⁻¹ (48% As, 35% Sn and 18% Mg), and adds 0.14. The polar vibrations' mean frequency, weighted by what each adds and taken over inverse squares, is 221 cm⁻¹. That leaves out those under 94 cm⁻¹, which together add only 0.06.", "The lowest optical vibration's kinetic energy is 66% As, 16% Mg and 16% Sn, and the highest one's 81% Si and 19% As."]}, "run_times": {"this_property": ["r²SCAN+rVV10 finite-difference Γ-point phonons with their ground state (8 atoms, 75 k-points): 7.8 min on 16 vCPUs (Intel Xeon).", "r²SCAN DFPT permittivity and Born charges with their ground state (8 atoms, 75 k-points, 672-point k-mesh for the field's response in a reduced basis): 8.7 min on 16 vCPUs (AMD EPYC).", "Together these used 4.4 vCPU-hours."]}}